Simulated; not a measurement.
{"reaction": "Bi(OH)3 → Bi(OH)2 + OH", "what": "Loss of OH from trihydroxobismuth as a radical, in the gas", "ligands": {"OH": "hydroxo"}, "about": "Each species is calculated as one uncharged molecule in vacuum, in its lowest form found, whatever its form in a real solid, liquid or vapour. Molecules are chosen to fill series, and some have never been made.", "series": ["Loss of OH from M(OH)3 as a radical, in the gas", "Loss of X from BiX3 as a radical, in the gas", "Loss of OH from Bi(OH)Z2 as a radical, in the gas", "Loss of OH from Bi(OH)ₙ as a radical, in the gas"], "method": {"program": "The DFT code, in Gaussian basis sets, with all electrons and scalar relativity (X2C).", "structures": "Shapes, conformers and spins were searched with the learned potential OrbMol-v2. The lowest few of each spin were then relaxed in PBE0-D3(BJ), which also gave the harmonic vibrations. That used x2c-TZVPPall on C and H, and the energies' basis on other atoms.", "energies": "Single points on those structures, each with a search for lower electronic states, in x2c-TZVPPall (quadruple zeta from K on) with added diffuse functions, and with no counterpoise correction. Open shells are unrestricted, and so is a singlet where that lowers it. Each species has the spin that is lowest in ωB97M-V, which is the main method. ωB97M(2) is a double hybrid.", "CCSD(T)": "On restricted Hartree–Fock orbitals, in x2c-TZVPPall, plus MP2's change on going to x2c-QZVPPall with added diffuse functions. Hf to Hg instead have cc-pwCVTZ-PP and cc-pwCVQZ-PP, with core potentials. The valence is correlated, with any shells just under it, and the rest is frozen. It isn't extrapolated to a complete basis.", "thermal_terms": "An ideal gas at 1 bar, of rigid rotors with PBE0-D3(BJ)'s unscaled harmonic vibrations. The entropy of modes under about 100 cm⁻¹ is damped by Grimme's formula. Only one conformer counts, so entropies and free energies of floppy molecules are rough. All the methods share these terms, and the spin–orbit shift.", "charges_and_bond_orders": "Intrinsic charges and spin populations come from the DFT code's own form of intrinsic atomic orbitals, and bond orders are Wiberg–Mayer indices in similar orbitals.", "spin_orbit_coupling": "Its shift is that of self-consistent two-component PBE0, in a triple-zeta basis with spin–orbit core potentials on heavy atoms. A light degenerate radical has its first-order lowering instead, and a free F, Cl or Br atom has its hydride's shift plus that lowering (an atom's from the DFT code's built-in PBE atom)."}, "check_against_measurements": "This reaction counts as unchecked, as the check had too few cases like it. On 36 measured main-group bond enthalpies (nearly all to H, halogens or alkyls, and none of them to Ga or In), ωB97M-V is off by a mean of 10 kJ/mol (3.1%), and passes the marks that were set beforehand.", "check_of_the_search": "Of 139 random reactions that were searched again, with 2.5 times the effort and other random starts, 0 of 263 species and 2 of 32 saddles came out over 4 kJ/mol lower. The largest fall in a barrier was 41 kJ/mol (13%). The reaction enthalpies moved by a mean of 0.1 kJ/mol (0.04%). That leaves out 1 whose repeat hadn't ended.", "products_less_reactants": {"enthalpy_at_298_K_kJ_per_mol": {"ωB97M-V": 328.4, "PBE0-D3(BJ)": 322.4, "r²SCAN-D4": 327.0, "ωB97M(2)": 336.3, "CCSD(T)": 331.5}, "agreement": "The 5 values agree on its sign. They span 14 kJ/mol, or 4% of ωB97M-V's.", "its_parts_kJ_per_mol": {"ωB97M-V electronic energy": 354.5, "spin–orbit shift": -17.2, "PBE0-D3(BJ) zero-point energy": -14.0, "heating to 298 K": 5.2}, "PBE0-D3(BJ)_entropy_at_298_K_J_per_mol_K": 165, "ωB97M-V_Gibbs_energy_at_1_bar_kJ_per_mol": {"298 K": 279, "500 K": 247, "700 K": 215}, "D3(BJ)_dispersion's_part_of_PBE0's_value_kJ_per_mol": 4.1}, "the_broken_bond_in_PBE0-D3(BJ)": {"ligand": "OH", "distances_Å": {"Bi–O": 2.054}, "bond_order": 0.76, "relaxed_force_constant_N_per_m": 277, "ligand's_intrinsic_charge_e": -0.5, "ligand's_Bader_charge_e": -0.61, "electronic_energy_to_part_the_unrelaxed_fragments_kJ_per_mol": 349, "their_relaxation_afterwards_kJ_per_mol": {"the rest": -1, "the ligand": 0}}, "ceilings_on_the_rate": {"method": "A rough ceiling, as no path was searched: the equilibrium constant, times the rate at which the two products would rejoin if every collision of hard spheres 5 Å across did so, and at most kT/h. A barrier to rejoining, a change of spin or the need to line up makes the real rate lower, perhaps by powers of ten. It's the forward rate alone, in the high-pressure limit, so a small molecule at a reactor's pressure can be far slower, and a surface far faster. The rates aren't checked against measurements, and an error of 10 kJ/mol changes one 8-fold at 300 °C. The methods share their entropies, whose error can be tenfold too, and isn't in the spread.", "200 °C": {"log10_of_the_rate_per_s": {"ωB97M-V": -17.7, "PBE0-D3(BJ)": -17.1, "r²SCAN-D4": -17.6, "ωB97M(2)": -18.6, "CCSD(T)": -18.1}, "spread_across_methods_in_powers_of_ten": 1.5, "in_ωB97M-V": {"set_by": "the products' parting", "ΔH_kJ_per_mol": 328, "log10_of_the_prefactor_of_exp(−ΔH/RT)_per_s": 18.5}}, "300 °C": {"log10_of_the_rate_per_s": {"ωB97M-V": -11.5, "PBE0-D3(BJ)": -10.9, "r²SCAN-D4": -11.3, "ωB97M(2)": -12.2, "CCSD(T)": -11.7}, "spread_across_methods_in_powers_of_ten": 1.3, "in_ωB97M-V": {"set_by": "the products' parting", "ΔH_kJ_per_mol": 327, "log10_of_the_prefactor_of_exp(−ΔH/RT)_per_s": 18.4}}, "400 °C": {"log10_of_the_rate_per_s": {"ωB97M-V": -7.1, "PBE0-D3(BJ)": -6.6, "r²SCAN-D4": -7.0, "ωB97M(2)": -7.7, "CCSD(T)": -7.3}, "spread_across_methods_in_powers_of_ten": 1.1, "in_ωB97M-V": {"set_by": "the products' parting", "ΔH_kJ_per_mol": 327, "log10_of_the_prefactor_of_exp(−ΔH/RT)_per_s": 18.2}}}, "species": [{"species": "Bi(OH)3", "name": "trihydroxobismuth", "formula": "H3BiO3", "spin": "singlet", "starts_relaxed": {"by the learned potential": 32, "by DFT, until clearly higher": 3}, "in_PBE0-D3(BJ)": {"bonds_to_the_centre": [{"ligand": "OH", "count": 3, "distances_Å": {"Bi–O": 2.054}, "bond_order": 0.76, "relaxed_force_constant_N_per_m": 277, "ligand's_intrinsic_charge_e": -0.5}], "angles_degrees": {"O–Bi–O": [95]}, "centre's_charge_e": {"intrinsic": 1.5, "Bader": 1.82}, "dipole_moment_D": 1.0, "highest_filled_level_eV": -8.19, "orbital_gap_eV": 7.24, "zero_point_energy_kJ_per_mol": 102.3, "entropy_at_298_K_J_per_mol_K": 346, "strongest_harmonic_infrared_bands_[cm⁻¹,km/mol]": [[257, 108], [358, 84], [556, 252], [823, 144], [3864, 196]], "atoms_Å": "Bi 0.000 0.000 0.000; O 1.243 -1.316 0.970; H 1.998 -1.521 0.411; O 0.828 1.683 0.837; H 1.555 1.433 1.415; O 1.124 0.079 -1.717; H 1.727 0.827 -1.675"}}, {"species": "Bi(OH)2", "name": "dihydroxobismuth", "formula": "H2BiO2", "spin": "doublet", "⟨S²⟩_in_ωB97M-V": 0.753, "starts_relaxed": {"by the learned potential": 32, "by DFT, until clearly higher": 3}, "in_PBE0-D3(BJ)": {"bonds_to_the_centre": [{"ligand": "OH", "count": 2, "distances_Å": {"Bi–O": 2.065}, "bond_order": 0.81, "relaxed_force_constant_N_per_m": 268, "ligand's_intrinsic_charge_e": -0.48}], "angles_degrees": {"O–Bi–O": [97]}, "centre's_charge_e": {"intrinsic": 0.97, "Bader": 1.19}, "centre's_intrinsic_spin_population": 0.93, "dipole_moment_D": 1.19, "highest_filled_level_eV": -5.59, "orbital_gap_eV": 3.02, "zero_point_energy_kJ_per_mol": 65.7, "entropy_at_298_K_J_per_mol_K": 327, "strongest_harmonic_infrared_bands_[cm⁻¹,km/mol]": [[289, 70], [545, 122], [572, 77], [801, 69], [3878, 144]], "atoms_Å": "Bi 0.000 0.000 0.000; O 1.668 -0.604 1.057; H 1.427 -1.082 1.854; O -0.961 0.925 1.575; H -0.358 1.480 2.076"}}, {"species": "OH", "name": "hydroxyl radical", "formula": "HO", "smiles": "[OH]", "spin": "doublet", "⟨S²⟩_in_ωB97M-V": 0.753}], "run_times": ["search over shapes, conformers and spins, with the learned potential OrbMol-v2, 3 runs (2 to 7 atoms): 14 to 74 s each on 4 vCPUs (AMD EPYC, Intel Xeon).", "PBE0-D3(BJ) relaxations and vibrations, in the DFT code, 3 runs (2 to 7 atoms): 5 to 482 s each on 4 vCPUs (AMD EPYC).", "single points in four functionals, with PBE0's charges and bond orders, in the DFT code, 3 runs (2 to 7 atoms): 8 to 86 s each on 4 vCPUs (AMD EPYC).", "PBE0 single points without and with spin–orbit coupling, in the DFT code, 3 runs (2 to 7 atoms): 4 to 18 s each on 4 vCPUs (AMD EPYC).", "CCSD(T) in a triple-zeta basis, and MP2 in a quadruple-zeta one, in the DFT code, 2 runs (5 to 7 atoms): 31 to 45 s each on 8 vCPUs (AMD EPYC).", "CCSD(T) in a triple-zeta basis, and MP2 in a quadruple-zeta one, in the DFT code (2 atoms): 3 s on 4 vCPUs (AMD EPYC).", "PBE0-D3(BJ) single points of the two unrelaxed fragments, in the DFT code (5 atoms): 7 s on 4 vCPUs (AMD EPYC)."]}